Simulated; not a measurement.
{"formula": "TiRhPt", "space_group": "P6_3/mmc", "property": "plasma frequency and Fermi velocity", "method": {"name": "r²SCAN", "program": "The DFT code and BoltzTraP2 26.3.1", "known_error": "In our tests on 28 metals, its plasma frequencies missed the measured ones by 13% in the median and were mostly too high, most of all in the magnets Fe and FeSn, at 1.7 and 2.6 times the measured."}, "notes": ["BoltzTraP2 interpolated the bands from 3168 irreducible k-points. The sums over the Fermi surface are at 300 K, without spin–orbit coupling. The plasma frequency is Drude's, unscreened. All electrons are taken to have one mean free path λ, which isn't calculated. Correlations that make electrons heavier are left out."], "values": {"plasma_frequency_eV": 3.59, "rms_fermi_velocity_1e5_m_per_s": 3.49, "resistivity_times_mean_free_path_1e-16_ohm_m2": 13.8, "lowest_plasma_frequency_eV": 3.13, "highest_plasma_frequency_eV": 4.37, "resistivity_times_mean_free_path_along_best_axis_1e-16_ohm_m2": 8.5, "resistivity_times_mean_free_path_along_worst_axis_1e-16_ohm_m2": 20.0}, "structure": {"cell": {"a": 4.337, "c": 5.427}, "sites": [["Ti", "2c", "1/3", "2/3", 0.25], ["Rh", "2d", "1/3", "2/3", 0.75], ["Pt", "2a", 0, 0, 0]], "relaxed_in": "r²SCAN", "starting_structure": "a calculated one from the Alexandria database"}, "ground_state": {"method": "r²SCAN", "program": "dft", "energy_above_hull_meV_per_atom": 45, "magnetic_order": "none"}, "notes_on_the_results": {"notes": ["The plasma frequency is 3.13 eV in the ab plane and 4.37 along c, with a root mean square of 3.59. On their own k-mesh, these sums have 0.60 states per eV and atom at the Fermi level.", "The resistivity times λ is 20.0 × 10⁻¹⁶ Ω m² in the ab plane and 8.50 along c, with a harmonic mean of 13.8."]}, "run_times": {"this_property": ["r²SCAN single point with band energies, 6 runs (6 atoms, 648 k-points): from 8 s (bands at 80 k-points) to 23 s (bands at 320 k-points) on 4 vCPUs (AMD EPYC), summing to 99 s.", "r²SCAN single point with band energies, 4 runs (6 atoms, 648 k-points): from 8 s (bands at 432 k-points) to 15 s (bands at 1,584 k-points) on 16 vCPUs (AMD EPYC), summing to 48 s.", "BoltzTraP2, band interpolation and Boltzmann transport, 4 runs (6 atoms): from 7 s (5 bands, 80 irreducible k-points) to 16 s (6 bands, 1,183 irreducible k-points) on 4 vCPUs, summing to 41 s.", "BoltzTraP2, band interpolation and Boltzmann transport (6 atoms, 6 bands, 3,168 irreducible k-points): 75 s on 32 vCPUs (AMD EPYC).", "Together these used 62 vCPU-minutes."]}}